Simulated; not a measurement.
{"property": "hyperfine couplings of a paramagnetic defect, as ESR and ENDOR would see them", "host": "monoclinic HfO₂", "formula": "HfO2", "defect": "Ca on a site of Hf next to Sn on a site of Hf", "symbol": "Ca_Hf–Sn_Hf", "charge": -1, "spin_S": "1/2", "method": "Every coupling is calculated by DFT, and not measured, in the plane-wave PAW program VASP 6.6.1 (a patched build), with the tensors as in Szász, Hornos, Marsman and Gali (Phys. Rev. B 88, 075202). Each is under its method's name: the screened hybrid HSE06; DD-PBE0, an unscreened hybrid with a share of 1/ε∞ = 0.22 of exact exchange (with ε∞ from r²SCAN in our DFT code); the meta-GGA r²SCAN; or the GGA PBEsol. With less exact exchange a trapped carrier tends to spread further. The cell has 144 sites, on r²SCAN's lattice from our DFT code, with the Γ point alone, a cutoff of 400 eV and the PAW files Ca_sv_GW, Hf_sv, O and Sn_d_GW. The starting structure and the spin came from an earlier search over sites, shapes and spins, in r²SCAN and HSE06 in our DFT code. HSE06 relaxed it at that spin, aiming at forces under 0.05 eV/Å. Each method was then made self-consistent at that one structure and spin, from HSE06's orbitals. The contact term includes VASP's perturbative term for the core's polarisation at O, which VASP finds with a GGA's potential in every method. It leaves out the frozen core's polarisation at Ca, Hf and Sn. No quadrupole coupling is given for Hf, as the field gradient there depends too much on the PAW file or on spin–orbit coupling. The calculation is scalar-relativistic, with no spin–orbit coupling, and so has no g shift and no orbital term. It has no vibrations either. Nuclear spins, moments and abundances are from EasySpin's table, after Stone (IAEA INDC(NDS)-0658 and 0650).", "lab_check": "For nuclei other than transition-metal guests' own, the method passed its check against 73 measured couplings of 45 centres: HSE06's median error in a coupling's size was 7%, with 65 within 30%. DD-PBE0's was 7%, r²SCAN's 10% and PBEsol's 19%. HSE06's median error in 16 measured quadrupole couplings' sizes was 8%, and 58 of 71 centres had the point group of their source's model. Signs weren't checked, and many of the measured values were read from abstracts or from others' tables. Another 8 measured centres have no finished calculation.", "known_error": "In tests in HSE06 on a few centres, the largest coupling of the atom with the most spin changed by up to 7% in a cell twice as large (5 centres, in SiC, AlN, Si₃N₄ and HfO₂), by up to 3% with a higher cutoff and finer grids (9 centres), and by under 1% when relaxed further (10). In the first two of those tests, weaker couplings changed by up to 11% and 6%. All of those were at the Γ point. For five more centres in smaller cells of InGaZnO₄, In₂O₃ and ZnO, three of them at a mean-value point, the higher cutoff and finer grids changed none by over 4%. In narrower gaps the spin reaches further, and the errors are larger: for Se⁺ in Si, in PBEsol, 512 sites on a mesh changed the nearest Si's coupling by about 20%, and a weaker one by over a factor of two. Each PAW file was tested on a few small radicals or free ions, against all-electron X2C in PySCF in the same functional, with the coupling's operator by our own code. Each isotope below has VASP's error in a for the worst test with s-like spin, and for the worst with pure p or d spin, whose a comes from polarisation alone, where there was such a test. Those errors are percentages of the all-electron HSE06 value, and a positive one lies on the side away from zero. With p or d spin, much of r²SCAN's and PBEsol's difference from HSE06 in a is this error in the core's treatment, so b and the atoms' spins compare the functionals more fairly. The field gradients weren't tested in that way. Quadrupole couplings of B, Zn, Ga, Ge and In may be somewhat off. Searching 61 defects again, with three times the random moves, found a lower state at 7 of their 183 stable charges (4%).", "definitions": "Couplings are for H = S·A·I, with the state's whole spin S, and include the sign of the isotope's magnetic moment. The isotropic part a is the contact term. The axial part b is half of the dipolar principal value of largest size, so an axial tensor has a + 2b along its axis and a − b across it. At g = 2, 28.0 MHz splits a line by 1 mT. Vzz is the electric field gradient's principal value of largest size, and η is |Vxx − Vyy|/|Vzz|. In the methods other than HSE06, b and Vzz are from the principal values whose axes lie nearest to HSE06's. An atom's spin is the net spin, in electrons, of all the space that is nearer to it than to any other atom, so a vacancy's is shared among its neighbours. The parts by angular momentum are those within its PAW sphere, which misses much of a diffuse orbital and can take in some of a neighbour's. Places are in Å from the defect's middle. They and the axes are in the Cartesian frame of the primitive cell below. A small v is a vacancy.", "notes": ["In the search this charge was never the lowest, at any Fermi level in the gap, so it would be seen only out of equilibrium, as after light or irradiation."], "structure_in_HSE06": {"in_words": "One Ca lies on a 7-fold site of Hf, with 7 O at 2.19 to 2.44 Å. One Sn lies on a 7-fold site of Hf, with 6 O at 2.00 to 2.13 Å. Those two atoms are 3.95 Å apart.", "atoms_as_element_x_y_z_spin": ["Ca -1.42 1.34 0.30 0.01", "Sn 1.42 -1.34 -0.30 -0.01", "O 0.73 0.25 0.69 0.49", "O -0.37 -2.25 -0.43 0.00", "O 2.51 -2.76 -1.36 0.00", "O 2.11 -2.54 1.25 0.00", "O 0.63 -0.51 -2.04 0.00", "O 2.97 -0.10 -1.07 0.00", "O -0.26 3.04 -0.46 0.00", "O -2.21 -0.15 -1.21 0.00", "O -0.68 2.09 2.33 0.00", "O -2.65 -0.23 1.55 0.00", "O -3.13 2.60 1.38 0.00", "O -2.68 2.53 -1.40 0.00", "O 2.64 0.03 1.66 0.49"]}, "spin_on_all_atoms_by_element": {"HSE06": {"Ca": 0.01, "Hf": -0.02, "O": 1.02, "Sn": -0.01}, "DD-PBE0": {"Ca": 0.01, "Hf": -0.02, "O": 1.01, "Sn": -0.01}, "r²SCAN": {"Ca": 0.01, "Hf": -0.02, "O": 1.01, "Sn": -0.01}, "PBEsol": {"Ca": 0.01, "Hf": -0.01, "O": 1.0, "Sn": -0.01}}, "isotopes": {"¹¹⁹Sn": {"I": "1/2", "γ/2π_MHz/T": -15.966, "natural_abundance_percent": 8.59, "tests_on_radicals": {"with s-like spin": {"all_electron_a_in_HSE06_MHz": -4108, "VASP's_error_percent": {"HSE06": -2, "r²SCAN": -3, "PBEsol": 4}}, "with pure p spin": {"all_electron_a_in_HSE06_MHz": -1134, "VASP's_error_percent": {"HSE06": -9, "r²SCAN": -22, "PBEsol": 8}}, "VASP's_error_in_b_in_HSE06_percent": 0}}, "⁴³Ca": {"I": "7/2", "γ/2π_MHz/T": -2.869, "Q_barn": -0.0408, "natural_abundance_percent": 0.135, "tests_on_radicals": {"with s-like spin": {"all_electron_a_in_HSE06_MHz": -299, "VASP's_error_percent": {"HSE06": 2, "r²SCAN": 3, "PBEsol": 3}}, "VASP's_error_in_b_in_HSE06_percent": -3}}, "¹⁷O": {"I": "5/2", "γ/2π_MHz/T": -5.774, "Q_barn": -0.0256, "natural_abundance_percent": 0.038, "tests_on_radicals": {"with s-like spin": {"all_electron_a_in_HSE06_MHz": -275, "VASP's_error_percent": {"HSE06": 3, "r²SCAN": 15, "PBEsol": 6}}, "with pure p spin": {"all_electron_a_in_HSE06_MHz": -58.8, "VASP's_error_percent": {"HSE06": 5, "r²SCAN": 69, "PBEsol": 19}}, "VASP's_error_in_b_in_HSE06_percent": 2}}, "¹⁷⁷Hf": {"I": "7/2", "γ/2π_MHz/T": 1.728, "Q_barn": 3.37, "natural_abundance_percent": 18.6, "tests_on_radicals": {"with pure d spin": "none", "with s-like spin": {"all_electron_a_in_HSE06_MHz": 511, "VASP's_error_percent": {"HSE06": 10, "r²SCAN": 10, "PBEsol": 12}}, "VASP's_error_in_b_in_HSE06_percent": -7}}}, "about_the_shells": "No symmetry was imposed on the runs. The approximate point group has those of the crystal's operations that keep the nearby atoms within 0.07 Å (0.2 Å in a flexible network, if its bonds match), and the main spins and their couplings within 15%, in HSE06 or on a mesh if one was run. Spins and tensors are averaged over it, since the supercell and its k-point often have less symmetry than the defect. Where they split like nuclei by more than that, the group found is too low. A shell is the nuclei of one element that lie about as far from the defect's middle and whose principal values match within about 5% of the largest, by symmetry or by chance. Its values are their mean, and its place, neighbours and axis are those of one of them. Only the defect's own atoms, those with the most spin and the most strongly coupled are given, and none that lies nearly as close to the defect's image in the next cell. The values are for one frozen structure, whose spin can be gathered on fewer atoms than ESR finds. A real centre that hops or tunnels between like distortions shows their average, and one on another of the host's sites may differ.", "approximate_point_group": "C1", "shells": [{"nucleus": "¹¹⁹Sn", "count": 1, "role": "the defect's own", "place_Å": "1.42 -1.34 -0.30", "from_the_nearest_atom_with_the_most_spin_Å": 2.0, "neighbours": "6 O at 2.00 to 2.13 Å", "spin_on_each_atom": {"HSE06": -0.007, "DD-PBE0": -0.007, "r²SCAN": -0.006, "PBEsol": -0.005}, "spin_in_its_sphere_in_HSE06": {"s": -0.003, "p": -0.006, "d": -0.002, "f": 0.001}, "isotropic_a_MHz": {"HSE06": 137, "DD-PBE0": 131, "r²SCAN": 123, "PBEsol": 113}, "axial_b_MHz": {"HSE06": 6.22, "DD-PBE0": 5.85, "r²SCAN": 5.23, "PBEsol": 3.51}, "principal_values_in_HSE06_MHz": [149, 132, 129], "axis_of_b_in_HSE06": "0.02 0.65 0.76"}, {"nucleus": "⁴³Ca", "count": 1, "role": "the defect's own", "place_Å": "-1.42 1.34 0.30", "from_the_nearest_atom_with_the_most_spin_Å": 2.44, "neighbours": "7 O at 2.19 to 2.44 Å", "spin_on_each_atom": {"HSE06": 0.01, "DD-PBE0": 0.01, "r²SCAN": 0.01, "PBEsol": 0.011}, "spin_in_its_sphere_in_HSE06": {"s": 0.002, "p": 0.002, "d": 0.003}, "isotropic_a_MHz": {"HSE06": -6.09, "DD-PBE0": -6.1, "r²SCAN": -6.2, "PBEsol": -5.11}, "axial_b_MHz": {"HSE06": -1.5, "DD-PBE0": -1.51, "r²SCAN": -1.58, "PBEsol": -1.55}, "principal_values_in_HSE06_MHz": [-9.09, -4.59, -4.59], "axis_of_b_in_HSE06": "0.84 -0.53 0.11", "quadrupole_coupling_eQVzz/h_MHz": {"HSE06": -4.46, "DD-PBE0": -4.45, "r²SCAN": -4.4, "PBEsol": -4.19}, "η_in_HSE06": 0.69}, {"nucleus": "¹⁷O", "count": 1, "place_Å": "2.64 0.03 1.66", "from_the_nearest_atom_with_the_most_spin_Å": 2.16, "neighbours": "1 O at 2.16 Å and 3 Hf at 2.16 to 2.18 Å", "spin_on_each_atom": {"HSE06": 0.488, "DD-PBE0": 0.485, "r²SCAN": 0.474, "PBEsol": 0.442}, "spin_in_its_sphere_in_HSE06": {"s": 0.012, "p": 0.419}, "isotropic_a_MHz": {"HSE06": -70.1, "DD-PBE0": -66.9, "r²SCAN": -92.2, "PBEsol": -47.6}, "core's_part_of_a_in_HSE06_MHz": 68.2, "axial_b_MHz": {"HSE06": -79.7, "DD-PBE0": -79.2, "r²SCAN": -77.4, "PBEsol": -69.9}, "principal_values_in_HSE06_MHz": [-229, 9.92, 9.19], "axis_of_b_in_HSE06": "0.82 0.12 0.55", "quadrupole_coupling_eQVzz/h_MHz": {"HSE06": -7.61, "DD-PBE0": -7.57, "r²SCAN": -7.22, "PBEsol": -6.44}, "η_in_HSE06": 0.17}, {"nucleus": "¹⁷O", "count": 1, "role": "the one with the most spin in HSE06", "place_Å": "0.73 0.25 0.69", "neighbours": "1 Sn at 2.00 Å, 1 Hf at 2.09 Å, 1 O at 2.16 Å and 1 Ca at 2.44 Å", "spin_on_each_atom": {"HSE06": 0.492, "DD-PBE0": 0.488, "r²SCAN": 0.469, "PBEsol": 0.437}, "spin_in_its_sphere_in_HSE06": {"s": 0.009, "p": 0.419}, "isotropic_a_MHz": {"HSE06": -47.4, "DD-PBE0": -44.7, "r²SCAN": -71.2, "PBEsol": -31.1}, "core's_part_of_a_in_HSE06_MHz": 68.4, "axial_b_MHz": {"HSE06": -79.3, "DD-PBE0": -78.6, "r²SCAN": -75.4, "PBEsol": -67.6}, "principal_values_in_HSE06_MHz": [-206, 32.5, 31.2], "axis_of_b_in_HSE06": "0.92 -0.10 0.38", "quadrupole_coupling_eQVzz/h_MHz": {"HSE06": 7.56, "DD-PBE0": 7.48, "r²SCAN": 7.03, "PBEsol": 6.66}, "η_in_HSE06": 0.94}, {"nucleus": "¹⁷⁷Hf", "count": 1, "place_Å": "0.97 1.04 2.61", "from_the_nearest_atom_with_the_most_spin_Å": 2.09, "neighbours": "7 O at 1.98 to 2.32 Å", "spin_on_each_atom": {"HSE06": -0.015, "DD-PBE0": -0.014, "r²SCAN": -0.013, "PBEsol": -0.01}, "spin_in_its_sphere_in_HSE06": {"s": -0.001, "p": -0.001, "d": -0.015}, "isotropic_a_MHz": {"HSE06": -24.5, "DD-PBE0": -23.4, "r²SCAN": -20.7, "PBEsol": -15.5}, "axial_b_MHz": {"HSE06": 0.93, "DD-PBE0": 0.93, "r²SCAN": 0.98, "PBEsol": 1.17}, "principal_values_in_HSE06_MHz": [-26.4, -24.5, -22.7]}, {"nucleus": "¹⁷⁷Hf", "count": 1, "place_Å": "3.61 1.45 0.31", "from_the_nearest_atom_with_the_most_spin_Å": 3.14, "neighbours": "7 O at 2.04 to 2.21 Å", "spin_on_each_atom": {"HSE06": -0.005, "DD-PBE0": -0.005, "r²SCAN": -0.005, "PBEsol": -0.004}, "spin_in_its_sphere_in_HSE06": {"d": -0.004}, "isotropic_a_MHz": {"HSE06": -8.78, "DD-PBE0": -8.56, "r²SCAN": -9.28, "PBEsol": -8.22}, "axial_b_MHz": {"HSE06": -0.43, "DD-PBE0": -0.42, "r²SCAN": -0.45, "PBEsol": -0.36}, "principal_values_in_HSE06_MHz": [-9.64, -8.54, -8.16], "axis_of_b_in_HSE06": "0.46 0.72 -0.52"}, {"nucleus": "¹⁷O", "count": 1, "place_Å": "4.90 -0.49 3.20", "from_the_nearest_atom_with_the_most_spin_Å": 4.93, "neighbours": "3 Hf at 2.05 to 2.13 Å", "spin_on_each_atom": {"HSE06": 0.016, "DD-PBE0": 0.016, "r²SCAN": 0.021, "PBEsol": 0.026}, "spin_in_its_sphere_in_HSE06": {"p": 0.014}, "isotropic_a_MHz": {"HSE06": -3.12, "DD-PBE0": -3.0, "r²SCAN": -4.25, "PBEsol": -2.03}, "core's_part_of_a_in_HSE06_MHz": 2.27, "axial_b_MHz": {"HSE06": -2.92, "DD-PBE0": -3.0, "r²SCAN": -3.76, "PBEsol": -4.33}, "principal_values_in_HSE06_MHz": [-8.95, -0.25, -0.15], "axis_of_b_in_HSE06": "0.73 -0.44 0.52", "quadrupole_coupling_eQVzz/h_MHz": {"HSE06": -0.71, "DD-PBE0": -0.67, "r²SCAN": -0.53, "PBEsol": -0.48}, "η_in_HSE06": 0.98}, {"nucleus": "¹⁷⁷Hf", "count": 1, "place_Å": "3.21 -1.61 2.95", "from_the_nearest_atom_with_the_most_spin_Å": 3.84, "neighbours": "7 O at 2.03 to 2.28 Å", "spin_on_each_atom": {"HSE06": 0.001, "DD-PBE0": 0.001, "r²SCAN": 0.001, "PBEsol": 0.002}, "spin_in_its_sphere_in_HSE06": {"p": 0.001}, "isotropic_a_MHz": {"HSE06": -3.16, "DD-PBE0": -3.2, "r²SCAN": -5.7, "PBEsol": -5.75}, "axial_b_MHz": {"HSE06": 1.76, "DD-PBE0": 1.79, "r²SCAN": 1.78, "PBEsol": 1.95}, "principal_values_in_HSE06_MHz": [-5.08, -4.77, 0.37], "axis_of_b_in_HSE06": "0.01 0.76 -0.65"}], "agreement_between_methods": {"about": "Each is against HSE06. The overlap is 1 − Σ|s − s′|/Σ(|s| + |s′|) over all atoms, and is 1 where their spins are the same. The counts and the mean are over the shells above that have a principal value of 5 MHz or more in HSE06, and the mean is of the changes' sizes, in the principal value whose axis lies nearest to that of HSE06's largest. DD-PBE0 has nearly HSE06's share of exact exchange in this host, so their agreement is little test.", "DD-PBE0": {"overlap_of_the_atoms'_spins": 0.99, "shells_with_the_same_sign_of_a": "8 of 8", "same_strongest_shell": true, "mean_change_in_the_largest_principal_value_percent": 2}, "r²SCAN": {"overlap_of_the_atoms'_spins": 0.96, "shells_with_the_same_sign_of_a": "8 of 8", "same_strongest_shell": true, "mean_change_in_the_largest_principal_value_percent": 16}, "PBEsol": {"overlap_of_the_atoms'_spins": 0.9, "shells_with_the_same_sign_of_a": "8 of 8", "same_strongest_shell": true, "mean_change_in_the_largest_principal_value_percent": 23}}, "host_crystal": {"space_group": "P2_1/c", "primitive_cell_Å": ["5.1136 0.0000 -0.0068", "0.0000 5.1816 0.0000", "-0.8647 0.0000 5.2237"], "supercell_matrix": [[-1, 2, -1], [1, 2, 1], [2, -1, -1]], "nearest_image_Å": 12.4}, "run_times": ["a rough start in PBEsol or PBEsol+U, an HSE06 relaxation, and the couplings in HSE06 and then in the three other methods, in VASP (144 atoms): 11,253 s on 16 vCPUs (AMD EPYC)."]}